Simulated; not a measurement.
{"formula": "YOF", "space_group": "R-3m", "property": "point defect", "of": {"defect": "Gd on Y's site"}, "method": {"name": "r²SCAN supercell at one k-point, searched from several starting structures in PBEsol, relaxed in VASP, given its energies by single points in our DFT code, corrected for its size, and set against HSE06's band edges, with VASP's changes of energy in a larger supercell of 132 atoms, with the 4f electrons of Gd held in the core, as many as Gd³⁺ has, but only in VASP", "program": "VASP 6.6.1 for the supercells' structures, with our DFT code for their energies, our DFT code for the band edges and the permittivity, and pydefect 0.10.1 for the correction", "known_error": "This sort of defect wasn't checked systematically, but donors' levels deeper than 0.1 eV were 0.4 eV from measured ones on average, and anion vacancies' 0.6 eV; any level at which the 4f shell of Gd gains or loses an electron is missing, and so is any charge that needs one; formation energies were 0.5 eV off for Schottky and Frenkel pairs, nearly all in halides, and a like calculation of neutral oxygen vacancies was 0.8 eV off; those tests had no larger supercell. All those tests but the oxygen vacancies' had VASP's energies for the supercells, and not our DFT code's. The cells weren't relaxed again in our DFT code, which would usually change the energies only slightly."}, "notes": ["Charges from +4 to −2 were calculated, in a supercell of 66 atoms whose images lie 10.0 Å apart. There, at one mean-value k-point, away from Γ, VASP relaxed 31 defect structures with PBEsol, and then, with r²SCAN, the best at each charge that the defect held. A relaxation stops, often at its first step in the second functional, once it is predicted to gain under 4 meV more in the first or 8 meV in the second, and that gain is counted. One that runs out of steps may have up to 50 meV left. The size correction (after Kumagai and Oba) uses a static permittivity of 11.7 to 12.5 by axis.", "The remaining notes are on the crystal's structure and ground state.", "The gap in r²SCAN is typically 20 to 30% too narrow, by our tests."], "caution": "Some of these results are doubtful; see the notes after them.", "values": {"host_band_gap_eV": 6.64, "stable_charges": [0, -1], "further_charges_may_be_stable": true, "transition_levels": [{"charges": "0/-1", "above_valence_band_eV": 6.17, "below_conduction_band_eV": 0.47}], "formation_energy_with_fermi_level_at_valence_band_top_eV": {"0": 0.03, "-1": 6.2}, "formation_energy_with_fermi_level_in_mid_gap_eV": 0.03, "growth_for_these_energies": {"favours_the_defect": "most", "chemical_potentials_from_elements_at_0_K_eV": {"Gd": 0.0, "Y": -0.3}, "in_equilibrium_with": ["solid GdOF from the Materials Project"]}, "unpaired_electrons_outside_4f_shells": {"0": 0, "-1": 1}}, "structure": {"cell": {"a": 3.797, "c": 18.905}, "sites": [["Y", "6c", 0, 0, 0.2415], ["O", "6c", 0, 0, 0.1213], ["F", "6c", 0, 0, 0.3696]], "relaxed_in": "r²SCAN", "starting_structure": "a measured one from the Crystallography Open Database"}, "ground_state": {"method": "r²SCAN", "program": "our DFT code", "energy_above_hull_meV_per_atom": 0, "magnetic_order": "none"}, "notes_on_the_results": {"notes": ["Aligned by the mean electrostatic potential, HSE06's valence-band top lies 0.75 eV below r²SCAN's, and its conduction-band bottom 0.39 eV above r²SCAN's, whose gap is 5.50 eV with the supercell's settings. Unless it is said below, a deep level stays put while those edges move, so its depth changes by that edge's shift.", "The formation energies and levels are from single points in our DFT code with r²SCAN, at the same k-point, on the structures that VASP relaxed: the perfect cell's and the defect's at charges of +3, +2, 0, −1 and −2. The elements' energies are our DFT code's too, as the chemical potentials are. The structures, the spins, the orbitals that decide which states count, the trapped hole's binding, the changes in the larger supercell and the relaxation that follows a capture are VASP's. So are r²SCAN's own gap and band edges above, and the energy by which the perfect crystal traps a carrier, which therefore compares only roughly with the energies here. Any other structure's energy is VASP's, plus the two codes' difference at the nearest of those charges. In our DFT code, Gd's seven 4f electrons are in the valence, with their spins parallel to any others.", "With r²SCAN, VASP also relaxed the states that are stable or nearly so in a larger supercell, of 132 atoms whose images lie 12.8 Å apart, and corrected them likewise. That changed their energies by −0.04 eV at +2, +0.03 eV at +1 with the hole trapped, 0.00 eV at 0, +0.03 eV at −1 and +0.43 eV at −2. The results include those changes, while the structures, the relaxation that follows a capture and any other state's energy are the first cell's. Counting from the valence-band top, the first cell alone gave (+2/+1) unsettled at 0.44 eV; (+1/0) at 0.94 eV; (0/−1) at 6.14 eV; (−1/−2) at 6.20 eV. Not all of that is settled. A still larger cell might move (−1/−2) by up to as much again, either way.", "The charges' crossing (+2/0) lies 0.71 eV above the valence-band top.", "At a charge of 0, it has 4 O at 2.28 Å and 4 F at 2.43 Å, where Y had 4 O at 2.26 Å and 4 F at 2.43 Å. At a charge of −1, with one unpaired electron and 63% of the atoms' spin on one Gd and five Y, it has 4 O at 2.28 to 2.33 Å and 4 F at 2.43 to 2.49 Å, where Y had 4 O at 2.26 Å and 4 F at 2.43 Å. At a charge of +2, it has 4 F at 2.17 to 2.43 Å and 3 O at 2.19 to 2.29 Å, where Y had 4 O at 2.26 Å and 4 F at 2.43 Å, and one F atom has moved 1.6 Å off its site. At a charge of −2, it has 4 O at 2.26 to 2.30 Å and 4 F at 2.41 to 2.45 Å, where Y had 4 O at 2.26 Å and 4 F at 2.43 Å. At a charge of +1 the defect has the localised hole. It is shared by two O, which close from 2.80 to 2.43 Å and hold 40% and 38% of its orbital.", "The following capture's numbers are only for information, and aren't settled, since the energy of one of its two charges isn't. At a charge of +1 the defect can capture an electron from the conduction-band bottom, which frees 5.73 eV. The atoms then move, by 3.2 amu^½ Å in mass-weighted distance, and give 1.59 eV to phonons, so the emission peaks at 4.14 eV. Of that relaxation, 0.44 eV is the correction for the cell's size, mostly for the ions' polarisation beyond it. The motion and its forces are only those within the cell. By the forces that set off that motion, the phonons' mean energy is 47 meV, and so the Huang–Rhys factor is 34. That makes the band 0.64 eV wide at half its height in the cold, and 0.76 eV at 300 K. The two states' parabolas cross 2.7 eV up, which is the classical barrier to capture without light. Any error in HSE06's gap passes into these energies.", "In VASP the 4f electrons of Gd are held in the core, so any band edge, level or trapping that they would bring is left out.", "These further numbers aren't settled. A state at a charge of +3 isn't counted, since this method can't put a further, loosely held hole on the same footing as the trapped first one. If it is counted, then by r²SCAN's own states, at +4, +3, +2, 0, −1 and −2, without the trapped one, (+3/+2) lies 0.56 eV above the valence-band top.", "At a charge of −2, but for the move of the conduction-band bottom to HSE06's, electrons are bound hardly more deeply than in the perfect crystal, if at all, and may lie on the host. So that charge isn't counted. A hole traps itself beside it by 0.91 eV, and in the perfect crystal by 0.97 eV, both by VASP, so the defect hardly binds it, and the energy and levels at a charge of +1 aren't counted. Whether a charge more positive than 0 is stable isn't known, since that turns on an energy that this method can't give. Whether a charge more negative than −1 is stable isn't known, since that turns on an energy that this method can't give.", "These numbers aren't settled, and are only for information. With the Fermi level at the valence-band top, the formation energy came out at −1.39 eV at a charge of +2, −0.88 eV at +1 and 12.79 eV at −2. A localised carrier's energy is from an orbital of the distorted cell without it, and moves with its band edge from r²SCAN to HSE06. Counted from the valence-band top, the runs put the level (+2/+1) at 0.51 eV, the level (+1/0) at 0.91 eV and the level (−1/−2) at 6.59 eV.", "F₂ and O₂ are taken as no richer than at 1000 K and 1 bar, and all else is at 0 K. With the Fermi level less than 0.44 eV below the conduction-band bottom its energy is below zero, so it would form until it had pushed the Fermi level back.", "By this method, the last electron at a charge of −1 is bound hardly more deeply, if at all, than one that traps itself in the perfect crystal, which gains perhaps 0.66 eV with its self-interaction avoided. So it may belong or pass to the host, and that charge may not be stable. An electron that might trap itself beside it wasn't sought. This Gd has no valence electron left to give once the defect's charge is 0, so at +2 the further holes are on the host's atoms, some of which may have formed a new bond. Only the nearest neighbours are listed, so longer bonds may be left out. HSE06 often makes so wide a gap too narrow, by a few tenths of an eV or, in the widest, by over 2 eV, so levels may lie further from one edge or both than is given, and one just inside the true gap may be missed. The edges' error also passes into the formation energies of charged states, and of those with a shallow or localised carrier."]}, "run_times": {"this_property": ["Our DFT code, r²SCAN single point, 7 runs: from 3 s (6 atoms, 108 k-points) to 2.4 min (66 atoms, 1 k-point, spin-polarised) on 4 vCPUs, summing to 5.0 min.", "Our DFT code, HSE06 single point with band energies (6 atoms, 64 k-points, bands at 4 k-points): 24 s on 16 vCPUs (Intel Xeon).", "Our DFT code, r²SCAN single point with band energies (6 atoms, 256 k-points, bands at 4 k-points): 3 s on 4 vCPUs (AMD EPYC).", "Our DFT code, r²SCAN DFPT Γ-point phonons, permittivity and Born charges with their ground state (6 atoms, 108 k-points, 108-point k-mesh for the density and further k-points of its own for the field's response): 9 s on 4 vCPUs (AMD EPYC).", "pydefect, finite-size charge corrections, 42 runs: 1 to 3 s each on 4 vCPUs, summing to 84 s.", "Its runs, timed or not, include those on the perfect crystal, and any on an element, but not those behind its hull of competing phases."]}}